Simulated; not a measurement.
{"formula": "BaLa2Ga6", "space_group": "P6/mmm", "property": "plasma frequency and Fermi velocity", "method": {"name": "r²SCAN", "program": "The DFT code and BoltzTraP2 26.3.1", "known_error": "In our tests on 28 metals, its plasma frequencies missed the measured ones by 13% in the median and were mostly too high, most of all in the magnets Fe and FeSn, at 1.7 and 2.6 times the measured."}, "notes": ["BoltzTraP2 interpolated the bands from 209 irreducible k-points. The sums over the Fermi surface are at 300 K, without spin–orbit coupling. The plasma frequency is Drude's, unscreened. All electrons are taken to have one mean free path λ, which isn't calculated. Correlations that make electrons heavier are left out."], "values": {"plasma_frequency_eV": 2.85, "rms_fermi_velocity_1e5_m_per_s": 3.68, "resistivity_times_mean_free_path_1e-16_ohm_m2": 24.5, "lowest_plasma_frequency_eV": 2.63, "highest_plasma_frequency_eV": 2.95, "resistivity_times_mean_free_path_along_best_axis_1e-16_ohm_m2": 23.9, "resistivity_times_mean_free_path_along_worst_axis_1e-16_ohm_m2": 25.8}, "structure": {"cell": {"a": 7.528, "c": 4.655}, "sites": [["Ba", "1a", 0, 0, 0], ["La", "2c", "1/3", "2/3", 0], ["Ga", "6k", 0.3378, 0, 0.5]], "relaxed_in": "r²SCAN", "starting_structure": "a calculated one from the Alexandria database"}, "ground_state": {"method": "r²SCAN", "program": "dft", "energy_above_hull_meV_per_atom": 39, "magnetic_order": "none"}, "notes_on_the_results": {"notes": ["The plasma frequency is 2.95 eV in the ab plane and 2.63 along c, with a root mean square of 2.85. On their own k-mesh, these sums have 0.58 states per eV and atom at the Fermi level.", "The resistivity times λ is 23.9 × 10⁻¹⁶ Ω m² in the ab plane and 25.8 along c, with a harmonic mean of 24.5."]}, "run_times": {"this_property": ["r²SCAN single point with band energies (9 atoms, 243 k-points, bands at 42 k-points): 20 s on 4 vCPUs (AMD EPYC).", "r²SCAN single point with band energies, 4 runs (9 atoms, 243 k-points): from 9 s (bands at 96 k-points) to 24 s (bands at 320 k-points) on 16 vCPUs (AMD EPYC), summing to 59 s.", "BoltzTraP2, band interpolation and Boltzmann transport, 3 runs (9 atoms, 8 bands): from 3 s (42 irreducible k-points) to 4 s (209 irreducible k-points) on 4 vCPUs (AMD EPYC), summing to 11 s.", "Together these used 18 vCPU-minutes."]}}